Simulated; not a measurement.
{"material": "MoSSe (S–Mo–Se from the bottom) on MoSSe (Se–Mo–S from the bottom), parallel, under a vertical pressure of 8 GPa", "series": ["MoSSe (S–Mo–Se from the bottom) on MoSSe (Se–Mo–S from the bottom), parallel: the vertical pressure changes"], "method": "Plane-wave PAW DFT in VASP, with static nuclei and a dipole correction, for a free-standing stack. It's relaxed in r²SCAN+rVV10 at 380 eV and 12×12 k-points, and again in each of rev-vdW-DF2, optB86b-vdW and LDA, on that method's own lattice. The lattice is the lone layer's. HSE06-D3(BJ) gives single points on the r²SCAN+rVV10 structures, at 350 eV and 9×9 k-points. Levels are generalised Kohn–Sham ones, on the mesh and the lines of symmetry, or for HSE06 on its mesh and at the main method's edges and valleys. Spin–orbit coupling is left out unless it's named, and starts with spin were tried in r²SCAN+rVV10. Each layer's type of structure is assumed, and it may never have been made in that form. The whole upper layer is shifted along the cell's long diagonal, and at each shift only its mean place in the plane is held. Each stacking keeps its symmetry, which in the hollows is threefold. Barriers and stresses are read from a Fourier series through those energies and slopes. The pressure is a constant force on the outermost atoms, whose work the energies include. Real bilayers switch by moving their walls, so the barrier gives no coercive field. The FFT grids are set by hand, so that compared runs share them, and VASP warns wherever one is under its accurate size.", "definitions": "In the eclipsed stacking the facing anions lie over each other, and the hollow ones are a third and two thirds of the cell's long diagonal from it. A stacking's letters are its planes' sites from the bottom, with capitals for the anions and a space between layers. Two layers are parallel if the sites run the same way from the first plane of each to its second. The binding energy is against the layers alone on the same lattice, per area of one interface, and a spacing is between the facing planes of atoms. The potential's step is the electrostatic potential in the vacuum above less that below, and so is positive where the dipole points up. An electron's vacuum level is that much higher below than above. The polarisation is the dipole per area, which is ε₀ times the step. The moved electrons are those that cross the middle of a gap as the layers are put together.", "known_errors": ["Against measurements, r²SCAN+rVV10's mean absolute error, as a share of their mean, is 16% for the steps of BN's and four dichalcogenides' parallel stacks of 2 to 6 layers (chiefly Wang et al., arXiv:2108.07659, and Cao et al., arXiv:2407.20303; 14 values, mostly too low; 18% in changes between like cases, with 13 of 16 the right way; mark met); 2.8% for a BN bilayer's steps up to 1.7 GPa (arXiv:2609.30491; 5 values, mostly too high; 13% in changes between like cases, with 10 of 10 the right way; mark met); 6% for the splittings at K between the layers of WSe₂ (2 values; 36% in changes between like cases, with 1 of 1 the right way; mark met); 7% for bilayers' shear modes (10 values, mostly too low; 29% in changes between like cases, with 4 of 4 the right way; mark met); 6% for their breathing modes (7 values, mostly too low; 48% in changes between like cases, with 5 of 5 the right way; mark met); 51% for a shear wall's width in WS₂ (Weston et al., arXiv:1911.12664, who don't define it; 1 value, too high; mark missed); 0.3% for hexagonal layers' lattice constants, against their bulk crystals' (11 values, mostly too high; 2.2% in changes between like cases, with 53 of 53 the right way; mark met); 1.6% for the distances between layers' middles, against their bulk crystals' (13 values, mostly too high; 3.4% in changes between like cases, with 67 of 67 the right way; mark met). The marks are our own, and were set beforehand.", "Barriers and binding energies weren't checked against measurements. In an early sample of these bilayers, the bridge's energy differs from the RPA's by 6% (40 cases, and 30% at worst) in r²SCAN+rVV10, and by 77% (40 cases, mostly above, and 124% at worst) in HSE06-D3(BJ). Neither the RPA nor HSE06-D3(BJ) has its own spacings, on which that energy depends steeply.", "The LDA has no long-range dispersion. Its binding energies in an early sample of bilayers differ from r²SCAN+rVV10's by 34% (144 cases, mostly below, and 50% at worst).", "In an early sample, Quantum ESPRESSO differs from VASP by 7% (47 cases, mostly below, and at worst −9.9 against +1.9 mV) in the step, and 11% (56 cases, mostly below, and 18% at worst) in the bridge's energy. Each such percentage is the sum of the differences' sizes over the sum of the values'. A later case can differ by more than the sample's worst.", "A Janus layer's own step differs between the codes through Quantum ESPRESSO's potentials, which were made for PBE. In one MoSSe layer its step is 11% under VASP's with PseudoDojo's and 5% over with SG15's, while harder potentials move VASP's by under 2%.", "Band edges and gaps weren't checked against measurements. These methods' gaps, HSE06's included, are usually under a free layer's quasiparticle gap."], "layers_from_the_bottom": [{"layer": "MoSSe (Se–Mo–S from the bottom)", "structure": "trigonal prismatic (H)", "r²SCAN+rVV10": {"own_lattice_constant_A": 3.236, "strain_percent": 0.0, "size_of_its_own_step_V": 0.741}}, {"layer": "MoSSe (S–Mo–Se from the bottom)", "structure": "trigonal prismatic (H)", "r²SCAN+rVV10": {"own_lattice_constant_A": 3.236, "strain_percent": 0.0, "size_of_its_own_step_V": 0.741}}], "symmetry": "The two hollow stackings are each other's mirror images, with the same energy and opposite dipoles. So only the first is listed, and the bridge and the eclipsed stacking have no vertical dipole.", "lattice_constant_A": {"r²SCAN+rVV10": 3.236, "rev-vdW-DF2": 3.228, "optB86b-vdW": 3.225, "LDA": 3.182}, "stackings": {"first hollow": {"sites": "AbA BcB", "spacing_A": {"r²SCAN+rVV10": 2.564, "rev-vdW-DF2": 2.499, "optB86b-vdW": 2.505, "LDA": 2.419}, "potential's_step_mV": {"r²SCAN+rVV10": -152.6, "rev-vdW-DF2": -158.1, "optB86b-vdW": -156.3, "LDA": -182.6, "HSE06-D3(BJ)": -149.6}, "upward_force_left_on_the_upper_layer_eV_per_A_per_cell": {"HSE06-D3(BJ)": -0.237}, "electrons_moved_up_1e12_per_cm2": {"r²SCAN+rVV10": [6.22]}, "rise_of_the_mean_potential_at_the_atoms_between_the_layers_mV": {"r²SCAN+rVV10": -148.9, "rev-vdW-DF2": -154.4, "rev-vdW-DF2 with spin–orbit coupling": -154.3, "optB86b-vdW": -152.5, "LDA": -178.0, "HSE06": -146.9}, "shear_mode_of_rigid_layers_per_cm": {"r²SCAN+rVV10": 35.6, "rev-vdW-DF2": 37.2, "optB86b-vdW": 36.9, "LDA": 39.9}, "breathing_mode_of_rigid_layers_per_cm": {"r²SCAN+rVV10": 65.0, "rev-vdW-DF2": 66.3, "optB86b-vdW": 65.8, "LDA": 69.1}, "gap_eV": {"r²SCAN+rVV10": 0.384, "LDA": 0.256, "HSE06": 0.738}, "valence_and_conduction_edges_against_the_vacuum_above_eV": {"r²SCAN+rVV10": [-4.454, -4.071], "LDA": [-4.3, -4.043], "HSE06": [-4.619, -3.881]}, "their_places": {"r²SCAN+rVV10": ["Γ, with 46% and 55% on the layers from the bottom", "K, with 100% and 0% on the layers from the bottom"], "rev-vdW-DF2 with spin–orbit coupling": ["Γ, with 46% and 54% on the layers from the bottom", "K, with 100% and 0% on the layers from the bottom"], "HSE06": ["Γ, with 46% and 54% on the layers from the bottom", "K, with 100% and 0% on the layers from the bottom"]}, "splitting_of_the_top_two_filled_levels_at_K_meV": {"r²SCAN+rVV10": 163.0, "rev-vdW-DF2": 171.0, "rev-vdW-DF2 with spin–orbit coupling": 168.0, "optB86b-vdW": 169.0, "LDA": 200.0, "HSE06": 162.0}}, "bridge": {"sites": "midway between the hollows", "energy_over_the_first_hollow_meV_per_cell": {"r²SCAN+rVV10": 57.64, "LDA": 69.1, "HSE06-D3(BJ)": 71.92}, "spacing_A": {"r²SCAN+rVV10": 2.645, "LDA": 2.511}, "upward_force_left_on_the_upper_layer_eV_per_A_per_cell": {"HSE06-D3(BJ)": -0.21}}, "eclipsed": {"sites": "AbA AbA", "energy_over_the_first_hollow_meV_per_cell": {"r²SCAN+rVV10": 337.53, "rev-vdW-DF2": 349.65, "optB86b-vdW": 344.19, "LDA": 371.32, "HSE06-D3(BJ)": 410.78}, "spacing_A": {"r²SCAN+rVV10": 3.135, "rev-vdW-DF2": 3.092, "optB86b-vdW": 3.096, "LDA": 3.06}, "upward_force_left_on_the_upper_layer_eV_per_A_per_cell": {"HSE06-D3(BJ)": -0.155}}}, "sliding_between_the_hollows": {"change_in_the_step_from_the_first_to_the_second_mV": {"r²SCAN+rVV10": 305.3, "rev-vdW-DF2": 316.3, "optB86b-vdW": 312.6, "LDA": 365.2, "HSE06-D3(BJ)": 299.3}, "half_the_change_in_polarisation_pC_per_m": {"r²SCAN+rVV10": 1.351, "rev-vdW-DF2": 1.4, "optB86b-vdW": 1.384, "LDA": 1.617, "HSE06-D3(BJ)": 1.325}, "methods_agree_on_that_change's_sign": "yes", "barrier_from_the_lower_hollow_meV_per_cell": {"r²SCAN+rVV10": 57.64, "LDA": 69.1}, "barrier_from_the_lower_hollow_meV_per_A2": {"r²SCAN+rVV10": 6.358, "LDA": 7.883}, "largest_shear_stress_out_of_the_lower_hollow_MPa": {"r²SCAN+rVV10": 1694.0, "rev-vdW-DF2": 1841.0, "optB86b-vdW": 1817.0, "LDA": 2139.0}}, "lone_wall_between_opposite_domains": {"model": "These are worked out from each method's sliding curve and the layer's stiffness, by the continuum Frenkel–Kontorova model of two flat sheets that share the strain, and not from a cell with a wall in it. A shear wall runs along the slip, and a tensile one across it. The width is the slip over its steepest gradient.", "layer's_C11_and_C12_N_per_m": {"r²SCAN+rVV10": [132.2, 31.5], "rev-vdW-DF2": [126.2, 28.2], "optB86b-vdW": [127.1, 28.4], "LDA": [135.2, 29.4]}, "shear_wall's_energy_eV_per_nm": {"r²SCAN+rVV10": 1.742, "rev-vdW-DF2": 1.785, "optB86b-vdW": 1.778, "LDA": 1.957}, "shear_wall's_width_nm": {"r²SCAN+rVV10": 2.08, "rev-vdW-DF2": 1.96, "optB86b-vdW": 1.98, "LDA": 1.88}, "tensile_wall's_energy_eV_per_nm": {"r²SCAN+rVV10": 2.822, "rev-vdW-DF2": 2.865, "optB86b-vdW": 2.854, "LDA": 3.128}, "tensile_wall's_width_nm": {"r²SCAN+rVV10": 3.37, "rev-vdW-DF2": 3.15, "optB86b-vdW": 3.18, "LDA": 3.0}}, "r²SCAN+rVV10_along_the_long_diagonal": {"shift_from_the_eclipsed_stacking_A": [0.0, 0.934, 1.868, 2.335, 2.802], "energy_meV_per_cell": [337.53, 194.88, 0.0, 31.79, 57.64], "spacing_A": [3.135, 2.871, 2.564, 2.608, 2.645], "potential's_step_mV": [0.0, -33.7, -152.6, -104.0, 0.0]}, "r²SCAN+rVV10_structure_in_the_first_hollow": {"cell_A": [[2.802, -1.6178, 0.0], [2.802, 1.6178, 0.0], [0.0, 0.0, 24.0]], "fractional_positions": {"Se": "0.0000 0.0000 0.3143; 0.3333 0.3333 0.6857", "Mo": "0.3333 0.3333 0.3838; 0.6667 0.6667 0.6161", "S": "0.0000 0.0000 0.4466; 0.3333 0.3333 0.5535"}}, "run_times": ["r²SCAN+rVV10 relaxation in VASP, 7 runs (3 to 6 atoms): 49 to 384 s each on 8 vCPUs (AMD EPYC, Intel Xeon).", "r²SCAN+rVV10 relaxation in VASP, 4 runs (6 atoms): 343 to 703 s each on 16 vCPUs (AMD EPYC).", "r²SCAN+rVV10 single point and bands in VASP (6 atoms): 131 s on 16 vCPUs (AMD EPYC).", "r²SCAN+rVV10 single points in VASP (6 atoms): 563 s on 8 vCPUs (AMD EPYC).", "rev-vdW-DF2 relaxation in VASP, 9 runs (3 to 6 atoms): 29 to 449 s each on 8 vCPUs (AMD EPYC, Intel Xeon).", "rev-vdW-DF2 single point and bands in VASP (6 atoms): 64 s on 8 vCPUs (AMD EPYC).", "rev-vdW-DF2 single point and bands with spin–orbit coupling in VASP (6 atoms): 286 s on 16 vCPUs (AMD EPYC).", "rev-vdW-DF2 single points in VASP (6 atoms): 143 s on 8 vCPUs (AMD EPYC).", "optB86b-vdW relaxation in VASP, 9 runs (3 to 6 atoms): 31 to 488 s each on 8 vCPUs (AMD EPYC, Intel Xeon).", "optB86b-vdW single point and bands in VASP (6 atoms): 123 s on 8 vCPUs (AMD EPYC).", "optB86b-vdW single points in VASP (6 atoms): 207 s on 8 vCPUs (Intel Xeon).", "LDA relaxation in VASP, 9 runs (3 to 6 atoms): 12 to 269 s each on 8 vCPUs (AMD EPYC, Intel Xeon).", "LDA single point and bands in VASP (6 atoms): 56 s on 8 vCPUs (AMD EPYC).", "LDA single points in VASP (6 atoms): 170 s on 8 vCPUs (AMD EPYC).", "HSE06-D3(BJ) single point in VASP, 3 runs (6 atoms): 530 to 807 s each on 32 vCPUs (AMD EPYC).", "r²SCAN+rVV10 single points with spin in VASP (6 atoms): 414 s on 8 vCPUs (AMD EPYC).", "r²SCAN+rVV10 single points of the layers, together and alone, in VASP (6 atoms): 188 s on 8 vCPUs (AMD EPYC)."]}